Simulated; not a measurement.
{"layers_of": "CN", "formula": "CN", "series": "Only the coverage changes.", "face": "ZrSi₂(021)", "about": "Part of a network of reactions for the thermal atomic layer deposition of ZrSi2 on itself. The slab was cut from the crystal at rev-vdW-DF2's lattice (a = 3.698, b = 14.789, c = 3.674 Å), and is 8.9 Å thick, with its lowest 56% of atoms held and Si outermost. In rev-vdW-DF2 it had the lowest surface energy, by only 2.8%, of 36 endings of 9 low-index faces that aren't polar, each in its smallest cell, at chemical potentials midway between those of the film's equilibria with its two neighbouring solids. In rev-vdW-DF2's tests of this slab with Cl, CO and an adatom, a finer k-mesh than the energies' moved an energy of adsorption by up to 0.02 eV (1.3%), a wider cell (where the site was the same) by 0.03 eV (2.3%), and more held layers by 0.10 eV (7.1%), where the percentages are of those energies' mean size. By rev-vdW-DF2's static energies this ending would take up more Si even at the film's Si-poor limit, so a lone fragment here binds to a face that would probably be partly covered.", "method": "Plane-wave PAW DFT in our DFT code. rev-vdW-DF2 made the structures and vibrations, from starts that learned potentials proposed, and r²SCAN+rVV10, optB88-vdW and RPBE are single points on those structures. optB88-vdW is close kin to rev-vdW-DF2, so their agreement shows little. RPBE has no dispersion, so it binds large fragments too weakly, to the slab and to each other. A star marks what is adsorbed. Energies are electronic, with no zero-point energy unless they say so. PET-MAD ran with D3 dispersion. The slab is Zr18Si36, with its lowest 30 atoms held, in a cell of 0.92 nm² by 25 Å, with a dipole correction. Its k-mesh is 2×2 shifted for structures and 3×3 for energies, which are extrapolated from a Gaussian smearing of 0.2 eV. Each energy had a search for lower electronic states. rev-vdW-DF2's also tested for a magnet, and the other methods have spin only where it found one. Each layer is the lowest that was found with every copy whole and touching the slab, and with no atom of the slab over about 1.8 Å from its site. It has to repeat with the cell, so an order that doesn't fit is missed. Copies may not come within bonding distance, of about 1.25 single bonds, except by metal, Si or B atoms, or as bare P. Nothing here tests a layer against breaking up, or against a compound of the film.", "known_errors": ["Against 9 binding energies of H, O and small molecules on Ru, Rh and Ir, derived from measurements, the mean absolute error was 0.33 eV (29% of the mean size) in rev-vdW-DF2, 0.49 (43%) in r²SCAN+rVV10, 0.33 (29%) in optB88-vdW and 0.29 (25%) in RPBE. In rev-vdW-DF2, all of them were too strong. RPBE's error is mostly that of NH₃ and two alkanes, which it binds too weakly or not at all. In rev-vdW-DF2, 7 differences between them of over 0.2 eV (0.61 on average) were 25% off, and 100% had the right sign. So rev-vdW-DF2 missed our pass mark (0.2 eV and 25%, with differences under 50% off and 85% right in sign). Trends between faces are barely tested. No measured case had a halogen, a precursor or a large ligand, or was on Mo or a compound.", "Against the 7 densest layers seen in vacuum on Ru and Rh, the mean absolute error was 0.10 of a layer (17% of the mean size) in rev-vdW-DF2, 0.14 (23%) in r²SCAN+rVV10, 0.10 (17%) in optB88-vdW and 0.08 (14%) in RPBE. Ours end where one more molecule binds by under 30 kT, partly at assumed temperatures, and Cl's and Br's were 56% and 31% too dense in rev-vdW-DF2, though slow sticking may limit the measured ones. Against 2 measured falls of binding with coverage on Ru, the mean absolute error was 0.18 eV (41% of the mean size) in rev-vdW-DF2, 0.15 (34%) in r²SCAN+rVV10, 0.18 (40%) in optB88-vdW and 0.07 (16%) in RPBE. So rev-vdW-DF2 met our pass mark (20% in the layers, and 0.2 eV and 50% in the falls). No measured case was of a large ligand, or on Mo or a compound.", "For 42 random fragments and faces, a search twice as long from another seed differed by 0.010 eV a copy on average over 216 counts (4% of their mean change with coverage), and 0.24 at worst, where no atom of the slab had moved by over 0.8 Å. Where one had, it was 0.037 eV a copy on average over 69 counts (11% of their mean change with coverage), and 0.23 at worst.", "In 54 random cases with no spin in the narrower cells, VASP's r²SCAN+rVV10 gave the changes in a copy's mean energy with coverage within 0.011 eV of this program's on average (2.4% of their mean size), and 0.05 eV at worst."], "search": "At each count the learned potential PET-MAD began 80 to 112 relaxations, of ordered and random arrangements and of changes to the lowest. Another learned potential also ranked the lowest, with short anneals. DFT relaxed up to 4 of each count, and a lower one may exist.", "reaction": "CH4(g) + NH3(g) → CN* + 3.5 H2(g)", "how_to_read": "A further copy's energy is the mean for those added since the row before. Structures have z from the clean slab's highest atom. Only the last listed copy vibrates, with everything else still, and it needn't be a typical one.", "clean_face_in_rev-vdW-DF2": {"sides_Å": [[9.95, 0.0], [-3.76, 9.21]], "repeats_of_its_smallest_cell": 3, "work_function_eV": 4.95, "highest_atoms_Å": "Si 7.22 1.83 -2.34; Si -0.66 4.90 -2.34; Si 1.40 7.97 -2.34; Si 4.32 6.01 -1.93; Si -3.57 9.08 -1.93; Si 2.26 2.94 -1.93; Zr 6.62 4.46 -1.29; Zr -1.27 7.53 -1.29; Zr 4.56 1.40 -1.29; Zr -0.40 2.49 -1.06; Zr 1.67 5.56 -1.06; Zr 3.73 8.63 -1.06; Si 3.88 4.08 -0.41; Si 5.93 7.15 -0.41; Si 1.81 1.01 -0.41; Si 7.02 1.96 0.00; Si -0.86 5.03 0.00; Si 1.20 8.10 0.00"}, "layers": [{"copies": 1, "per_nm²": 1.1, "each_further_copy_eV": {"rev-vdW-DF2": 1.86, "r²SCAN+rVV10": 2.12, "optB88-vdW": 1.74, "RPBE": 2.36, "range": "0.62 eV, 31% of their mean size (0.38 eV without RPBE)", "signs": "agree"}, "in_rev-vdW-DF2": {"copies_by_their_bonds": {"C to 1 Si and 1 Zr; N to 1 Zr": 1}, "bonds_to_the_slab_Å": {"C–Si": "1.84", "C–Zr": "2.46", "N–Zr": "2.46"}, "mean_bader_charge_e": -1.08, "work_function_eV": 5.17, "largest_move_of_a_slab_atom_Å": 0.29, "the_last_copy's_wavenumbers_cm-1": "102 207 319 394 462 1952", "structure_Å": "C 1.00 1.55 0.81; N 0.13 2.14 1.37"}}, {"copies": 3, "per_nm²": 3.3, "each_further_copy_eV": {"rev-vdW-DF2": 1.91, "r²SCAN+rVV10": 2.17, "optB88-vdW": 1.79, "RPBE": 2.44, "range": "0.65 eV, 31% of their mean size (0.38 eV without RPBE)", "signs": "agree"}, "mean_of_all_copies_eV": {"rev-vdW-DF2": 1.89, "r²SCAN+rVV10": 2.16, "optB88-vdW": 1.78, "RPBE": 2.41}, "in_rev-vdW-DF2": {"copies_by_their_bonds": {"C to 1 Si and 1 Zr; N to 1 Zr": 3}, "bonds_to_the_slab_Å": {"C–Si": "1.84", "C–Zr": "2.48", "N–Zr": "2.48"}, "to_the_nearest_other_copy_Å": "3.70", "mean_bader_charge_e": -1.05, "work_function_eV": 5.4, "largest_move_of_a_slab_atom_Å": 0.3, "the_last_copy's_wavenumbers_cm-1": "105 205 324 388 455 1966", "structure_Å": "C 1.01 1.55 0.80; N 0.14 2.13 1.37; C 5.13 7.69 0.80; N 4.26 8.27 1.37; C 3.07 4.62 0.80; N 2.20 5.20 1.37"}}, {"copies": 4, "per_nm²": 4.4, "each_further_copy_eV": {"rev-vdW-DF2": 2.81, "r²SCAN+rVV10": 3.21, "optB88-vdW": 2.75, "RPBE": 3.46, "range": "0.71 eV, 23% of their mean size (0.46 eV without RPBE)", "signs": "agree"}, "mean_of_all_copies_eV": {"rev-vdW-DF2": 2.12, "r²SCAN+rVV10": 2.42, "optB88-vdW": 2.02, "RPBE": 2.67}, "in_rev-vdW-DF2": {"copies_by_their_bonds": {"C to 1 Si and 1 Zr; N to 1 Zr": 3, "C to 2 Si and 2 Zr; N to 1 Si and 1 Zr": 1}, "bonds_to_the_slab_Å": {"C–Si": "1.84 to 2.11", "C–Zr": "2.35 to 2.51", "N–Si": "1.82", "N–Zr": "2.44 to 2.56"}, "to_the_nearest_other_copy_Å": "2.87 to 3.63", "mean_bader_charge_e": -1.29, "work_function_eV": 5.49, "largest_move_of_a_slab_atom_Å": 0.33, "the_last_copy_is_bonded": "C to 1 Si and 1 Zr; N to 1 Zr", "the_last_copy's_wavenumbers_cm-1": "96 200 312 372 450 2000", "structure_Å": "C 1.00 1.53 0.81; N 0.12 2.09 1.38; C 6.01 0.61 0.38; N 4.80 0.46 0.89; C 3.05 4.57 0.83; N 2.16 5.09 1.42; C 5.19 7.66 0.82; N 4.34 8.18 1.46"}}, {"copies": 6, "per_nm²": 6.6, "each_further_copy_eV": {"rev-vdW-DF2": 2.65, "r²SCAN+rVV10": 2.97, "optB88-vdW": 2.48, "RPBE": 3.26, "range": "0.78 eV, 27% of their mean size (0.49 eV without RPBE)", "signs": "agree"}, "mean_of_all_copies_eV": {"rev-vdW-DF2": 2.3, "r²SCAN+rVV10": 2.6, "optB88-vdW": 2.17, "RPBE": 2.87}, "in_rev-vdW-DF2": {"copies_by_their_bonds": {"C to 1 Si and 1 Zr; N to 1 Zr": 5, "C to 1 Si and 2 Zr; N to 1 Si and 1 Zr": 1}, "bonds_to_the_slab_Å": {"C–Si": "1.76 to 1.86", "C–Zr": "2.38 to 2.61", "N–Si": "1.78", "N–Zr": "2.46 to 2.69"}, "to_the_nearest_other_copy_Å": "2.69 to 3.45", "mean_bader_charge_e": -1.16, "work_function_eV": 5.69, "largest_move_of_a_slab_atom_Å": 0.63, "the_last_copy_is_bonded": "C to 1 Si and 1 Zr; N to 1 Zr", "the_last_copy's_wavenumbers_cm-1": "108 219 328 386 470 1994", "structure_Å": "C 5.72 0.16 0.41; N 5.83 1.36 0.83; C 6.57 3.92 1.19; N 6.15 5.03 1.27; C 3.06 4.57 0.78; N 2.22 5.13 1.40; C -1.28 6.40 1.08; N -1.50 7.55 1.32; C 1.08 1.55 0.85; N 0.28 2.11 1.52; C 5.20 7.80 0.77; N 4.38 8.45 1.34"}}, {"copies": 7, "per_nm²": 7.6, "mean_of_all_copies_eV": {"rev-vdW-DF2": 2.36, "r²SCAN+rVV10": 2.68, "optB88-vdW": 2.23, "RPBE": 2.94}, "in_rev-vdW-DF2": {"copies_by_their_bonds": {"C to 1 Si and 1 Zr; N to 1 Zr": 3, "C to 1 Si and 2 Zr; N to 1 Si and 1 Zr": 2, "C to 2 Si and 1 Zr; N to 2 Si and 1 Zr": 1, "C to 1 Si": 1}, "bonds_to_the_slab_Å": {"C–Si": "1.83 to 1.88", "C–Zr": "2.27 to 2.63", "N–Si": "1.73 to 1.95", "N–Zr": "2.36 to 2.71"}, "to_the_nearest_other_copy_Å": "2.74 to 3.24", "mean_bader_charge_e": -1.52, "work_function_eV": 5.98, "largest_move_of_a_slab_atom_Å": 1.25, "the_last_copy_is_bonded": "C to 1 Si", "the_last_copy's_wavenumbers_cm-1": "60 72 296 308 434 2197", "structure_Å": "C -0.43 6.39 0.46; N 0.18 7.50 0.63; C 7.99 4.11 0.46; N 7.19 3.14 0.64; C 4.81 1.22 0.72; N 3.67 1.99 0.50; C 5.17 7.66 0.86; N 4.38 8.19 1.57; C 3.17 4.82 0.93; N 2.41 5.63 1.35; C 0.86 1.38 0.93; N -0.18 1.78 1.35; C -0.01 4.46 2.85; N 0.18 4.32 3.99"}}, {"copies": 9, "per_nm²": 9.8, "mean_of_all_copies_eV": {"rev-vdW-DF2": 2.45, "r²SCAN+rVV10": 2.76, "optB88-vdW": 2.3, "RPBE": 3.04}, "in_rev-vdW-DF2": {"copies_by_their_bonds": {"C to 1 Si": 2, "C to 1 Si; N to 1 Zr": 2, "C to 2 Si and 1 Zr; N to 2 Si and 1 Zr": 1, "C to 2 Si and 2 Zr; N to 1 Si and 1 Zr": 1, "C to 1 Si and 2 Zr; N to 1 Si and 2 Zr": 1, "C to 3 Si and 1 Zr; N to 1 Si and 2 Zr": 1, "C to 1 Si and 1 Zr; N to 1 Zr": 1}, "bonds_to_the_slab_Å": {"C–Si": "1.82 to 2.04", "C–Zr": "2.26 to 2.54", "N–Si": "1.74 to 1.86", "N–Zr": "2.25 to 2.65"}, "to_the_nearest_other_copy_Å": "2.68 to 3.05", "copies_under_a_slab_atom": 1, "mean_bader_charge_e": -1.71, "work_function_eV": 6.59, "largest_move_of_a_slab_atom_Å": 1.39, "the_last_copy_is_bonded": "C to 1 Si; N to 1 Zr", "the_last_copy's_wavenumbers_cm-1": "144 229 286 303 406 2009", "structure_Å": "C -0.53 4.51 2.65; N -0.34 4.49 3.80; C 6.49 3.73 0.90; N 7.29 4.91 0.84; C -0.20 6.41 0.41; N -1.09 7.46 0.87; C 5.35 -0.20 0.16; N 6.01 0.93 0.46; C 1.13 7.88 2.95; N 1.58 7.95 4.02; C 4.89 5.56 -0.23; N 3.71 6.38 -0.62; C 1.05 1.42 0.81; N 0.19 1.85 1.51; C 5.56 7.69 1.37; N 4.59 8.36 1.26; C 3.18 4.25 1.54; N 2.17 4.75 1.19"}}, {"copies": 10, "per_nm²": 10.9, "mean_of_all_copies_eV": {"rev-vdW-DF2": 2.52, "r²SCAN+rVV10": 2.85, "optB88-vdW": 2.37, "RPBE": 3.12}, "in_rev-vdW-DF2": {"copies_by_their_bonds": {"C to 1 Si": 3, "C to 1 Zr; N to 1 Si": 1, "C to 2 Si and 1 Zr; N to 2 Si and 1 Zr": 1, "C to 1 Si and 2 Zr; N to 1 Si and 1 Zr": 1, "C to 1 Si and 2 Zr; N to 1 Si and 2 Zr": 1, "C to 3 Si and 1 Zr; N to 1 Si and 2 Zr": 1, "C to 2 Zr; N to 1 Zr": 1, "C to 1 Si and 1 Zr; N to 1 Zr": 1}, "bonds_to_the_slab_Å": {"C–Si": "1.84 to 2.08", "C–Zr": "2.29 to 2.53", "N–Si": "1.71 to 1.82", "N–Zr": "2.21 to 2.69"}, "to_the_nearest_other_copy_Å": "2.57 to 2.96", "copies_under_a_slab_atom": 1, "mean_bader_charge_e": -1.56, "work_function_eV": 6.82, "largest_move_of_a_slab_atom_Å": 1.69, "the_last_copy_is_bonded": "C to 1 Si and 1 Zr; N to 1 Zr", "the_last_copy's_wavenumbers_cm-1": "157 210 330 371 441 1995", "structure_Å": "C 4.73 8.23 1.10; N 5.56 7.53 1.58; C 3.62 0.47 2.48; N 3.31 1.49 2.95; C -0.66 4.35 2.70; N -0.47 4.25 3.84; C 6.34 3.68 0.87; N 7.13 4.85 0.92; C -0.23 6.08 0.23; N -0.63 7.24 0.84; C 5.42 -0.24 0.24; N 6.00 0.94 0.43; C 1.66 7.31 2.68; N 2.49 6.72 3.25; C 4.82 5.53 -0.20; N 3.73 6.41 -0.65; C 1.26 3.63 0.39; N 2.15 4.27 0.89; C 0.89 1.14 0.92; N -0.06 1.40 1.57"}}, {"copies": 13, "per_nm²": 14.2, "mean_of_all_copies_eV": {"rev-vdW-DF2": 2.44, "r²SCAN+rVV10": 2.71, "optB88-vdW": 2.27, "RPBE": 3.11}, "in_rev-vdW-DF2": {"copies_by_their_bonds": {"C to 1 Zr; N to 1 Si": 2, "C to 2 Si and 1 Zr; N to 1 Si and 1 Zr": 2, "C to 1 Si and 2 Zr; N to 1 Si and 2 Zr": 2, "N to 1 Si": 2, "C to 1 Si": 1, "C to 2 Si and 1 Zr; N to 2 Si and 1 Zr": 1, "C to 1 Si; N to 1 Si": 1, "C to 3 Si and 1 Zr; N to 1 Si and 2 Zr": 1, "C to 1 Si and 1 Zr; N to 1 Si and 1 Zr": 1}, "bonds_to_the_slab_Å": {"C–Si": "1.78 to 2.16", "C–Zr": "2.23 to 2.59", "N–Si": "1.68 to 1.83", "N–Zr": "2.10 to 2.48"}, "to_the_nearest_other_copy_Å": "2.60 to 2.86", "copies_under_a_slab_atom": 5, "mean_bader_charge_e": -1.84, "work_function_eV": 6.28, "largest_move_of_a_slab_atom_Å": 1.53, "the_last_copy_is_bonded": "C to 1 Zr; N to 1 Si", "the_last_copy's_wavenumbers_cm-1": "200 270 325 339 483 1967", "structure_Å": "C 4.50 8.16 1.31; N 5.22 7.46 1.95; C -0.39 4.51 2.55; N -0.03 4.34 3.65; C -2.86 8.82 -0.35; N -2.67 7.57 0.19; C 6.40 3.76 1.13; N 7.18 4.99 1.10; C 5.65 0.01 0.34; N 6.47 1.08 0.28; C 6.31 1.23 4.15; N 6.67 1.47 3.05; C -0.36 9.17 2.16; N -1.29 9.85 1.95; C 2.74 2.29 -0.32; N 3.96 2.60 0.24; C 2.37 7.03 3.87; N 1.82 7.49 2.92; C 0.36 7.12 0.26; N -0.35 6.02 0.13; C 4.91 5.57 -0.11; N 3.78 6.36 -0.59; C 9.89 1.57 1.34; N 8.77 2.07 1.18; C 2.28 4.95 1.21; N 3.19 4.55 1.86"}}, {"copies": 14, "per_nm²": 15.3, "mean_of_all_copies_eV": {"rev-vdW-DF2": 2.37, "r²SCAN+rVV10": 2.64, "optB88-vdW": 2.2, "RPBE": 3.03}, "in_rev-vdW-DF2": {"copies_by_their_bonds": {"C to 2 Si and 1 Zr; N to 1 Si and 1 Zr": 3, "C to 1 Si": 2, "N to 1 Si": 2, "C to 1 Zr; N to 1 Si": 1, "C to 1 Si; N to 1 Zr": 1, "C to 2 Si and 1 Zr; N to 2 Si and 1 Zr": 1, "C to 1 Si and 2 Zr; N to 1 Si and 2 Zr": 1, "C to 1 Si; N to 1 Si": 1, "C to 2 Si and 2 Zr; N to 1 Si and 2 Zr": 1, "C to 3 Si and 1 Zr; N to 1 Si and 2 Zr": 1}, "bonds_to_the_slab_Å": {"C–Si": "1.81 to 2.31", "C–Zr": "2.27 to 2.52", "N–Si": "1.65 to 1.87", "N–Zr": "2.10 to 2.33"}, "to_the_nearest_other_copy_Å": "2.52 to 2.98", "copies_under_a_slab_atom": 5, "mean_bader_charge_e": -1.82, "work_function_eV": 7.08, "largest_move_of_a_slab_atom_Å": 1.68, "the_last_copy_is_bonded": "C to 2 Si and 1 Zr; N to 1 Si and 1 Zr", "the_last_copy's_wavenumbers_cm-1": "268 364 457 684 779 1319", "structure_Å": "C 4.53 8.15 1.40; N 5.21 7.39 2.01; C 0.94 4.28 1.42; N 2.01 4.55 0.99; C -1.16 5.59 2.78; N -1.25 6.43 3.59; C -3.30 8.51 -0.41; N -2.98 7.18 -0.05; C 6.11 3.51 0.96; N 6.95 4.69 1.04; C 5.49 -0.26 0.15; N 6.29 0.84 0.21; C 6.33 0.94 3.99; N 6.67 1.29 2.90; C -0.70 8.72 1.97; N -1.71 9.32 1.93; C 2.51 1.80 -0.34; N 3.58 2.38 0.32; C 3.88 3.79 3.93; N 3.94 3.86 2.75; C -0.54 5.56 -0.17; N 0.17 6.74 0.10; C 4.61 5.37 0.08; N 3.70 6.33 -0.54; C 1.73 7.15 2.68; N 2.38 6.76 3.56; C -1.24 2.59 1.10; N -0.04 1.94 0.95"}}], "denser_layers": "With 15 copies DFT's relaxations left no such layer: one of the slab's atoms left its site (1 start). So the last row is where the search ended, and a real layer may saturate before or after it.", "unevenness": "In rev-vdW-DF2 these counts lie above patches of a thinner and a denser layer: 4 (0.32 eV a cell), 6 (0.62 eV a cell), 7 (0.86 eV a cell), 9 (1.38 eV a cell), 10 (2.04 eV a cell), 13 (1.02 eV a cell). Either the copies gather into islands, or the denser layer rebuilds the face, or the cell or the search missed a lower arrangement.", "lower_structures": ["In rev-vdW-DF2, with 10 in the cell, a start in which one of the slab's atoms left its site ended 0.54 eV a cell lower, so that layer is at best metastable.", "In rev-vdW-DF2, with 13 in the cell, a start in which two copies came within bonding distance ended 2.04 eV a cell lower, so that layer is at best metastable."], "whether_the_methods_agree_on_further_copies": {"margin_eV": 0.05, "on_each_member's_sign": {"agree": 4, "disagree": 0}, "on_each_pair's_order": {"agree": 5, "disagree": 0, "too_close_to_tell": 1}}, "doubts": ["Some of these results are doubtful; see the notes after them."], "notes_on_the_results": {"doubts": ["With 7, 9, 10, 13, 14 in the cell, atoms of the slab move by up to 1.7 Å, which the listed structures don't show. So those energies include a lifting of atoms or a rebuilding of the face, which wasn't searched for itself. They can lie several eV a cell above the lowest, so no further copy's energy is listed between such a row and the next."]}, "run_times": ["a search for a fragment's layers with the learned potential PET-MAD (84 atoms): 3,483 s on 16 vCPUs (AMD EPYC).", "anneals by molecular dynamics, and relaxations with a learned potential, and not DFT, 10 runs (56 to 84 atoms): 80 to 135 s each on one shared H100.", "relaxations with a learned potential, and not DFT, 10 runs (56 to 84 atoms): 1 to 2 s each on one shared H100.", "rev-vdW-DF2 relaxation of a slab in our DFT code, 38 runs (54 to 84 atoms): 18 to 309 s each on 16 vCPUs (AMD EPYC, Intel Xeon).", "rev-vdW-DF2 single point on a slab in our DFT code, with a search for lower electronic states, 11 runs (54 to 82 atoms): 11 to 293 s each on 16 vCPUs (AMD EPYC, Intel Xeon).", "r²SCAN+rVV10 single point on a slab in our DFT code, with a search for lower electronic states, 10 runs (54 to 82 atoms): 62 to 220 s each on 16 vCPUs (AMD EPYC, Intel Xeon).", "optB88-vdW single point on a slab in our DFT code, with a search for lower electronic states, 10 runs (54 to 82 atoms): 20 to 62 s each on 16 vCPUs (AMD EPYC, Intel Xeon).", "RPBE single point on a slab in our DFT code, with a search for lower electronic states, 10 runs (54 to 82 atoms): 14 to 60 s each on 16 vCPUs (AMD EPYC, Intel Xeon).", "rev-vdW-DF2 force constants of an adsorbate by finite differences in our DFT code, 9 runs (56 to 82 atoms): 111 to 285 s each on 16 vCPUs (AMD EPYC, Intel Xeon)."]}